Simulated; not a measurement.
{"property": "core-level binding energies and their shifts (XPS)", "surface": "amorphous Al₂O₃ with 7.2 OH per nm²", "species": "MeSH (methanethiol), adsorbed whole. Its S is bonded to 1 Al of the surface.", "structure_from": "r²SCAN+rVV10 in our DFT code relaxed it, after a search with a learned potential. It's the lowest structure found in which the adsorbate stays whole, and its reactions, which may lead lower, weren't searched for. In that functional it lies at -0.80 eV from the clean slab and the free adsorbate.", "series": ["Core levels after adsorption of H2S and the thiols, RSH, on amorphous Al₂O₃ with 7.2 OH per nm², changing the group R", "Core levels after adsorption of MeSH on hydroxylated amorphous oxides, changing the oxide"], "slab": "The slab was cut from a glass that the learned potential PET-MAD-S 1.6 quenched from the melt, and that r²SCAN+rVV10 relaxed to zero stress. Its lower part is held, and carries three split water molecules. That potential placed the water, and annealed the slab, and r²SCAN+rVV10 then chose among several forms. Here its cell has 36 Al, 61 O, 18 H, C and S in all, on 1.11 nm², which makes 0.90 of the added species per nm². This is one patch of 1.1 nm² of one glass, whose sites differ from each other and from other patches'. The clean face is metastable, as a rearranged form of a slab of 111 atoms lies about 1.0 eV lower in r²SCAN+rVV10.", "definition": "A binding energy is the energy that takes one electron out of that atom's core shell, with the other electrons relaxed and the nuclei held, as in the main line of an X-ray photoelectron spectrum (XPS). It counts from the clean face's vacuum level, with the substrate's own lines held where they are on the clean face, as spectra are aligned in practice. A measured spectrum counts from the sample's Fermi level, and so lies several eV lower, so it's the distances between the lines here, the substrate's included, that compare with one. A shift is this line less the other, so that a positive one is a higher binding energy. Its initial-state part is the change in the depth of the shell's Kohn–Sham level without a hole, and its final-state part is the rest, which is negative where the hole is better screened. Satellites, multiplets and vibrations are left out.", "method": "Plane-wave PAW DFT in VASP 6.6.1, in r²SCAN, HSE06 and PBEsol, all on that one structure, with a cutoff of 450 eV, real-space projectors, Gaussian smearing of 0.05 eV, the Γ point, and the Coulomb kernel cut off across the vacuum. The PAW files are Al_GW, O, H, C and S_GW. Each energy is the difference of two self-consistent total energies, with and without the hole (ΔSCF). The hole is spherical and has no spin, and the rest of the core is frozen. The runs have no spin. The electron leaves the slab. Our own classical correction turns the thin slab, with a hole in every cell, into a thick solid with one hole. It treats the hole as a charge in a layered dielectric (after Komsa and Pasquarello, Phys. Rev. Lett. 110, 095505, 2013), whose permittivity is the slab's own answer to a field in r²SCAN. With a hole the bands' fillings are held, with few or no empty bands, so VASP's warnings of too few bands and of their order are expected. The energy is minimised until a step gains under 3 meV, or for at most 16 steps (twice, if those still gain over 30), in PBEsol from the ground state's orbitals, and then in each other functional from the last one's. That aims at the state which grows out of the ground state, though where the hole pulls an empty level down, electrons can drift into it. Charges are Bader's, from critic2, and count the hole's own. They're only a rough guide to a shift, since a hole makes its atom's basin swell, and the border between two atoms of one element moves easily. So a species' gain of Bader electrons overstates what the hole draws from the slab, most of all where its atom is bonded to the surface. A bond here is a distance within about 0.4 Å of the sum of two covalent radii.", "scale": "The calculation gives only differences, so each functional is made to match one measured line of each element, which no shift depends on: S 2p3/2 at 170.2 eV in H2S gas (as given by Jolly, 1980); C 1s at 290.84 eV in CH4 gas (as given by Wang and Chong, 2025); Al 2p3/2 at 72.7 eV from the Fermi level in aluminium (as given by Preobrajenski et al., 2021), with HSE06 made to match r²SCAN on AlCl3 gas instead; O 1s at 539.9 eV in H2O gas (as given by Ozaki et al., 2016). ", "known_errors": "Our lab check was on OH, water and small molecules on oxides, half of them on TiO₂. r²SCAN missed 14 measured shifts between two lines of one element in one sample by 0.30 eV on average, or 11% of their mean size (HSE06 by 0.31 eV and PBEsol by 0.29 eV), and by 1.1 at most, and had the right sign in 14 of the 14 of 0.2 eV or more. It missed 4 distances between lines of unlike elements by 0.34 eV on average, or 0.16% (HSE06 by 0.26 eV and PBEsol by 0.53 eV), and by 0.5 at most. That met our own marks. It had no case like this one, with such a species on this sort of substrate, so these values' errors may be larger. The scale of Al is set in a metallic crystal, and carries over to other materials less well. On such scales r²SCAN's binding energies of gases were off from measurements by -0.1 to +0.1 eV for Sn, -1.2 to -0.3 eV for Ti, -1.1 to -0.3 eV for Cr, +0.3 to +0.4 eV for Fe and +0.2 to +0.9 eV for Co (at most 0.3%), and no other element was tested. A distance between such a line and another element's has that error too, and shifts between like compounds should be surer. On the molecules by which we chose the PAW files, r²SCAN's shifts differed on average from those of all-electron PySCF, whose whole core relaxes, by 0.29 eV for S (6%; 6 molecules; 0.05 eV in the final-state part alone), 0.05 eV for C (1%; 10 molecules; 0.03 eV in the final-state part alone), 0.15 eV for Al (6%; 6 molecules; 0.09 eV in the final-state part alone) and 0.03 eV for O (2%; 8 molecules; 0.05 eV in the final-state part alone). In tests on a few insulators and semiconductors, a line moved by 0.03 eV on average and 0.16 at most with the holes twice as far apart, at the same coverage (21 holes, in PBEsol); by 0.03 eV on average and 0.10 at most with a thicker slab (9 holes, in PBEsol); by 0.01 eV on average and 0.08 at most with a finer k-mesh (15 holes, in PBEsol); by 0.03 eV on average and 0.13 at most with a cutoff of 600 eV and exact projectors (9 holes, in r²SCAN). Between our thin slabs of one compound, the distance of the substrate's own lines from each other varies by up to about 0.4 eV (0.7 in SrTiO₃). No shift of a surface species from a free molecule was checked against measurements, and such a one also has the error of the face's vacuum level. The lines are for this coverage, and include the field of the species in the other cells. In three PBEsol tests outside metals, a quarter of the coverage moved a line by 0.14 to 0.37 eV, or 14 to 27% of the species' change to the vacuum level. A line also depends on its structure: bonds 0.02 Å shorter moved one molecule's Hf 4f by 0.22 eV.", "substrate": {"about": "Its own lines are of a hole on one atom near the clean slab's middle, which is only 5 Å under its outermost atoms, moved by their initial-state shifts to the mean of that element's atoms there.", "binding_energy_eV": {"Al 2p3/2": {"r²SCAN": 79.2, "HSE06": 79.16, "PBEsol": 78.93}, "O 1s": {"r²SCAN": 536.03, "HSE06": 535.99, "PBEsol": 536.04}}, "standard_deviation_of_those_atoms'_levels_in_r²SCAN_eV": {"Al": 0.38, "O": 0.44}, "electronic_permittivity_in_the_slab's_middle_in_r²SCAN": 2.8, "change_of_the_vacuum_level_from_the_clean_face's_in_r²SCAN_eV": -0.47}, "lines": [{"line": "S 2p3/2", "atom": "S1", "which_is": "S in MeSH, bonded to H and C, and to Al of the surface", "atoms_like_it_with_itself": 1, "bond_lengths_ang": {"H": [1.34], "C": [1.82], "surface Al": [2.56]}, "height_over_the_clean_face's_outermost_heavy_atom_ang": 0.4, "binding_energy_eV": {"r²SCAN": 169.62, "HSE06": 169.67, "PBEsol": 169.57}, "shifts": [{"from": "free MeSH's S bonded to H and C", "eV": {"r²SCAN": 0.16, "HSE06": 0.2, "PBEsol": 0.06}, "initial-state_part_in_r²SCAN_eV": 1.32, "final-state_part_in_r²SCAN_eV": -1.16}], "in_r²SCAN": {"bader_charge_without_and_with_the_hole_e": [-0.09, -0.07], "species'_gain_of_bader_electrons_with_the_hole": 0.13, "correction_for_the_hole's_images_already_included_eV": 3.02}}, {"line": "C 1s", "atom": "C2", "which_is": "C in MeSH, bonded to 3 H and S", "atoms_like_it_with_itself": 1, "bond_lengths_ang": {"H": [1.09, 1.09, 1.09], "S": [1.82]}, "height_over_the_clean_face's_outermost_heavy_atom_ang": 0.7, "binding_energy_eV": {"r²SCAN": 291.09, "HSE06": 291.13, "PBEsol": 291.0}, "shifts": [{"from": "free MeSH's C bonded to 3 H and S", "eV": {"r²SCAN": -0.51, "HSE06": -0.47, "PBEsol": -0.61}, "initial-state_part_in_r²SCAN_eV": 0.55, "final-state_part_in_r²SCAN_eV": -1.06}], "in_r²SCAN": {"bader_charge_without_and_with_the_hole_e": [-0.14, -1.14], "species'_gain_of_bader_electrons_with_the_hole": 0.11, "correction_for_the_hole's_images_already_included_eV": 3.06}}, {"line": "Al 2p3/2", "atom": "Al3", "which_is": "surface Al bonded to 5 O, and to S of the species", "atoms_like_it_with_itself": 1, "bond_lengths_ang": {"O": [1.82, 1.88, 1.88, 1.95, 2.04], "species S": [2.56]}, "height_over_the_clean_face's_outermost_heavy_atom_ang": -2.0, "binding_energy_eV": {"r²SCAN": 79.82, "HSE06": 79.8, "PBEsol": 79.52}, "shifts": [{"from": "the substrate's own line", "eV": {"r²SCAN": 0.62, "HSE06": 0.64, "PBEsol": 0.59}, "initial-state_part_in_r²SCAN_eV": 0.62, "final-state_part_in_r²SCAN_eV": 0.0}], "in_r²SCAN": {"bader_charge_without_and_with_the_hole_e": [2.5, 2.86], "correction_for_the_hole's_images_already_included_eV": 2.74}}], "agreement_of_the_functionals": {"shifts_whose_sign_they_agree_on": 2, "shifts_whose_sign_they_disagree_on": 0, "other_shifts_within_0.1_eV_of_zero_in_one_or_more": 1, "their_mean_span": "0.11 eV, or 25% of the shifts' mean size"}, "clean_face's_top_atoms'_binding_energies_in_r²SCAN_eV": ["Al bonded to 5 O, 1.4 Å deep: 79.40", "Al bonded to 5 O, 3.2 Å deep: 79.84", "Al bonded to 6 O, 2.8 Å deep: 79.67", "Al bonded to 4 O, 3.0 Å deep: 79.31"], "structure": {"about": "In Å, with z along the outward normal. The atoms with lines are numbered, and the rest of the species and the slab's nearest atoms follow.", "cell_ang": [[10.363, 0.0, 0.0], [-0.074, 10.699, 0.0], [0.0, 0.0, 24.0]], "atoms": ["S1 0.00 0.00 0.00", "C2 -0.78 1.62 0.28", "Al3 0.80 0.16 -2.42", "H -1.71 1.63 -0.29", "H -1.00 1.74 1.34", "H -0.14 2.42 -0.09", "H 1.19 0.27 0.57", "O 1.85 -1.33 -2.33", "O 2.12 1.33 -1.78", "O -0.78 -0.77 -2.83", "O -0.33 1.68 -2.87", "O 1.79 0.46 -4.18", "H 1.85 2.18 -1.39", "H -4.07 2.44 -0.43", "O 1.66 3.97 -0.90", "O -3.76 3.12 -1.03", "Al -1.67 0.66 -3.41", "Al 2.80 -1.11 -3.90", "Al 3.15 1.55 -3.29", "H 2.19 4.27 -0.16", "O -3.31 1.09 -2.85", "Al -0.78 -2.13 -3.96", "Al 0.26 3.01 -3.84", "O 0.86 -2.34 -4.52", "O 4.10 0.03 -3.20", "O 2.00 3.17 -3.76", "O -0.19 4.51 -2.93", "Al 2.38 -2.96 -1.85", "Al -3.95 2.85 -2.79"]}, "run_times": ["the ground state of a slab in VASP, in PBEsol and then r²SCAN and then HSE06, with its answer to a field (117 atoms): 691 s on 16 vCPUs (AMD EPYC).", "a core hole of a slab in VASP, in PBEsol and then r²SCAN and then HSE06, 3 runs (117 atoms): 401 to 537 s each on 16 vCPUs (AMD EPYC)."]}